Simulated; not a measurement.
{"material": "amorphous Y₀.₉Ba₀.₁O₀.₈₈N₀.₃₈ on 4H-SiC", "family": "amorphous insulators on GaN and silicon carbide", "design": {"channel": "4H-SiC", "host": "Y", "guest": "Ba", "share": 0.1, "nitrogen": 0.3}, "what": "one periodic stack of amorphous Y₀.₉Ba₀.₁O₀.₈₈N₀.₃₈ and 4H-SiC(0001), with two interfaces", "formula": "Ba4Y36C120H24N18O43Si120", "method": "Quenched from the melt with the learned potential PET-MAD, and partly relaxed in r²SCAN with the channel's inner planes held. The barriers use this stack's line-up, HSE06 edges for the channel, and dielectric-dependent PBE0 edges for the vibrating glass. The channel is two mirrored halves, whose backs are capped with hydrogen and face each other across a gap.", "check_against_measurements": {"summary": "Barriers for holes were compared with 18 photoemission values from three groups, mostly of simple oxides on GaN. A change of insulator within one group's values was 0.63 eV off, against 1.03 eV for predicting no change, but among the metal oxides alone it was hardly better than predicting no change. Barriers for electrons failed the same check (1.6 eV off, no better than no change), and oxynitrides, the interface's own dipole and the other properties are unchecked.", "properties": {"barrier for holes": {"bar": "missed, with an error in a change of 0.63 eV, where 0.5 was allowed and predicting no change gives 1.03", "least_change_taken_as_resolved": "0.65 eV"}}, "failed": {"barrier for electrons": "an error in a change of 1.63 eV, against a bar of 0.50 and 1.60 for predicting no change"}}, "known_limit": "Against 12 measured cases on GaN and SiC, ten of this method's conduction edges were within about 0.8 eV, as often high as low. MgO's was about 3 eV too low, and that of an oxide of Al and Ti 1.5 eV too high. So a change in the barrier for electrons between insulators was no better than predicting none.", "caveats": ["By our own rule, a cell is partly crystallised if its cations' strongest Bragg peak is over half a perfect crystal's. Glassy ones have 0.15 to 0.4 of it, and some lie between.", "The hybrid's gaps of these glasses can miss those of real films by about 2 eV either way. Silica's is 9.9 eV against a measured 8.9 (Afanas'ev and Stesmans, 2000), and MgO's barriers on GaN are 2.3 eV for holes and 0.1 for electrons, against a measured 1.2 and 2.8 (Supardan and colleagues, 2019)."], "quench_ps": 13.8, "partly_crystallised": false, "strongest_bragg_peak_of_the_cations": 0.354, "barriers_ev": {"electrons": 0.035, "holes": 0.11}, "r2scan_gap_at_one_k_point_ev": 1.14, "largest_force_left_ev_angstrom": 0.089, "structure_from_learned_potential": {"lattice_angstrom": [[9.228, 5.328, 0.0], [-9.228, 5.328, 0.0], [0.0, 0.0, 47.544]], "sites_fractional": [["Si", 0.0011, 0.5067, 0.5802], ["Si", 0.1653, 0.8433, 0.5777], ["Si", 0.9919, 0.9978, 0.5773], ["Si", 0.1582, 0.3332, 0.5782], ["Si", 0.3326, 0.6754, 0.5772], ["Si", 0.3452, 0.1906, 0.5762], ["Si", 0.4773, 0.4677, 0.5776], ["Si", 0.6586, 0.8287, 0.5778], ["Si", 0.5033, 0.0077, 0.577], ["Si", 0.6693, 0.3365, 0.577], ["Si", 0.829, 0.6664, 0.5731], ["Si", 0.8311, 0.1654, 0.577], ["C", 0.165, 0.6724, 0.564], ["C", 0.3354, 0.0103, 0.5645], ["C", 0.163, 0.1674, 0.5647], ["C", 0.3277, 0.4995, 0.5651], ["C", 0.4989, 0.8373, 0.5632], ["C", 0.5095, 0.3346, 0.5596], ["C", 0.6538, 0.6562, 0.5656], ["C", 0.8279, 0.9969, 0.5634], ["C", 0.6691, 0.1709, 0.5633], ["C", 0.8351, 0.5016, 0.5636], ["C", 0.996, 0.836, 0.5627], ["C", 0.9966, 0.3362, 0.5643], ["Si", 0.166, 0.6674, 0.5243], ["Si", 0.3339, 0.0023, 0.5242], ["Si", 0.1656, 0.1663, 0.5242], ["Si", 0.3324, 0.5, 0.5243], ["Si", 0.4998, 0.8343, 0.5238], ["Si", 0.502, 0.3335, 0.5218], ["Si", 0.6636, 0.6639, 0.5243], ["Si", 0.8324, 0.9995, 0.5238], ["Si", 0.667, 0.1675, 0.5237], ["Si", 0.834, 0.5001, 0.5237], ["Si", 0.9994, 0.8337, 0.5232], ["Si", 0.9996, 0.3344, 0.5243], ["C", 0.1667, 0.5, 0.5103], ["C", 0.3333, 0.8333, 0.5103], ["C", 0.1667, 1.0, 0.5103], ["C", 0.3333, 0.3333, 0.5103], ["C", 0.5, 0.6667, 0.5103], ["C", 0.5, 0.1667, 0.5103], ["C", 0.6667, 0.5, 0.5103], ["C", 0.8333, 0.8333, 0.5103], ["C", 0.6667, 1.0, 0.5103], ["C", 0.8333, 0.3333, 0.5103], ["C", 0.0, 0.6667, 0.5103], ["C", 0.0, 0.1667, 0.5103], ["Si", 0.1667, 0.5, 0.4705], ["Si", 0.3333, 0.8333, 0.4705], ["Si", 0.1667, 1.0, 0.4705], ["Si", 0.3333, 0.3333, 0.4705], ["Si", 0.5, 0.6667, 0.4705], ["Si", 0.5, 0.1667, 0.4705], ["Si", 0.6667, 0.5, 0.4705], ["Si", 0.8333, 0.8333, 0.4705], ["Si", 0.6667, 1.0, 0.4705], ["Si", 0.8333, 0.3333, 0.4705], ["Si", 0.0, 0.6667, 0.4705], ["Si", 0.0, 0.1667, 0.4705], ["C", 0.1667, 0.6667, 0.4572], ["C", 0.3333, 0.0, 0.4572], ["C", 0.1667, 0.1667, 0.4572], ["C", 0.3333, 0.5, 0.4572], ["C", 0.5, 0.8333, 0.4572], ["C", 0.5, 0.3333, 0.4572], ["C", 0.6667, 0.6667, 0.4572], ["C", 0.8333, 0.0, 0.4572], ["C", 0.6667, 0.1667, 0.4572], ["C", 0.8333, 0.5, 0.4572], ["C", 0.0, 0.8333, 0.4572], ["C", 0.0, 0.3333, 0.4572], ["Si", 0.1667, 0.6667, 0.4175], ["Si", 0.3333, 0.0, 0.4175], ["Si", 0.1667, 0.1667, 0.4175], ["Si", 0.3333, 0.5, 0.4175], ["Si", 0.5, 0.8333, 0.4175], ["Si", 0.5, 0.3333, 0.4175], ["Si", 0.6667, 0.6667, 0.4175], ["Si", 0.8333, 0.0, 0.4175], ["Si", 0.6667, 0.1667, 0.4175], ["Si", 0.8333, 0.5, 0.4175], ["Si", 0.0, 0.8333, 0.4175], ["Si", 0.0, 0.3333, 0.4175], ["C", 1.0, 0.5, 0.4044], ["C", 0.1667, 0.8333, 0.4044], ["C", 0.0, 0.0, 0.4044], ["C", 0.1667, 0.3333, 0.4044], ["C", 0.3333, 0.6667, 0.4044], ["C", 0.3333, 0.1667, 0.4044], ["C", 0.5, 0.5, 0.4044], ["C", 0.6667, 0.8333, 0.4044], ["C", 0.5, 1.0, 0.4044], ["C", 0.6667, 0.3333, 0.4044], ["C", 0.8333, 0.6667, 0.4044], ["C", 0.8333, 0.1667, 0.4044], ["Si", 1.0, 0.5, 0.3646], ["Si", 0.1667, 0.8333, 0.3646], ["Si", 0.0, 0.0, 0.3646], ["Si", 0.1667, 0.3333, 0.3646], ["Si", 0.3333, 0.6667, 0.3646], ["Si", 0.3333, 0.1667, 0.3646], ["Si", 0.5, 0.5, 0.3646], ["Si", 0.6667, 0.8333, 0.3646], ["Si", 0.5, 1.0, 0.3646], ["Si", 0.6667, 0.3333, 0.3646], ["Si", 0.8333, 0.6667, 0.3646], ["Si", 0.8333, 0.1667, 0.3646], ["C", 0.1667, 0.6667, 0.3513], ["C", 0.3333, 0.0, 0.3513], ["C", 0.1667, 0.1667, 0.3513], ["C", 0.3333, 0.5, 0.3513], ["C", 0.5, 0.8333, 0.3513], ["C", 0.5, 0.3333, 0.3513], ["C", 0.6667, 0.6667, 0.3513], ["C", 0.8333, 0.0, 0.3513], ["C", 0.6667, 0.1667, 0.3513], ["C", 0.8333, 0.5, 0.3513], ["C", 0.0, 0.8333, 0.3513], ["C", 0.0, 0.3333, 0.3513], ["H", 0.1667, 0.6667, 0.3288], ["H", 0.3333, 0.0, 0.3288], ["H", 0.1667, 0.1667, 0.3288], ["H", 0.3333, 0.5, 0.3288], ["H", 0.5, 0.8333, 0.3288], ["H", 0.5, 0.3333, 0.3288], ["H", 0.6667, 0.6667, 0.3288], ["H", 0.8333, 0.0, 0.3288], ["H", 0.6667, 0.1667, 0.3288], ["H", 0.8333, 0.5, 0.3288], ["H", 0.0, 0.8333, 0.3288], ["H", 0.0, 0.3333, 0.3288], ["Si", 0.9803, 0.4822, 0.0017], ["Si", 0.1674, 0.8374, 0.0006], ["Si", 0.0013, 0.0043, 0.0062], ["Si", 0.1678, 0.3371, 0.998], ["Si", 0.3237, 0.6677, 0.9957], ["Si", 0.3411, 0.1684, 0.9974], ["Si", 0.5022, 0.5085, 0.9968], ["Si", 0.6668, 0.8373, 0.997], ["Si", 0.5056, 0.0023, 0.0], ["Si", 0.6895, 0.3343, 0.0028], ["Si", 0.8349, 0.6632, 0.996], ["Si", 0.8352, 0.1933, 0.0015], ["C", 0.1567, 0.6624, 0.0117], ["C", 0.337, 0.0027, 0.013], ["C", 0.1727, 0.1704, 0.0114], ["C", 0.3337, 0.5028, 0.0113], ["C", 0.498, 0.8313, 0.0114], ["C", 0.5095, 0.338, 0.0096], ["C", 0.6711, 0.6722, 0.0108], ["C", 0.834, 0.011, 0.01], ["C", 0.6636, 0.1626, 0.0166], ["C", 0.8343, 0.5075, 0.0158], ["C", 0.9973, 0.8346, 0.0126], ["C", 0.0082, 0.3358, 0.0153], ["Si", 0.1649, 0.6651, 0.0522], ["Si", 0.3346, 0.0008, 0.0527], ["Si", 0.1686, 0.1679, 0.0529], ["Si", 0.3337, 0.5015, 0.0516], ["Si", 0.4989, 0.8316, 0.0518], ["Si", 0.5022, 0.3345, 0.0518], ["Si", 0.6668, 0.6671, 0.0515], ["Si", 0.8325, 0.0018, 0.0528], ["Si", 0.6658, 0.1657, 0.0547], ["Si", 0.8335, 0.5021, 0.0542], ["Si", 0.9989, 0.8324, 0.0531], ["Si", 0.002, 0.3344, 0.054], ["C", 0.1667, 0.5, 0.0661], ["C", 0.3333, 0.8333, 0.0661], ["C", 0.1667, 1.0, 0.0661], ["C", 0.3333, 0.3333, 0.0661], ["C", 0.5, 0.6667, 0.0661], ["C", 0.5, 0.1667, 0.0661], ["C", 0.6667, 0.5, 0.0661], ["C", 0.8333, 0.8333, 0.0661], ["C", 0.6667, 1.0, 0.0661], ["C", 0.8333, 0.3333, 0.0661], ["C", 0.0, 0.6667, 0.0661], ["C", 0.0, 0.1667, 0.0661], ["Si", 0.1667, 0.5, 0.1059], ["Si", 0.3333, 0.8333, 0.1059], ["Si", 0.1667, 1.0, 0.1059], ["Si", 0.3333, 0.3333, 0.1059], ["Si", 0.5, 0.6667, 0.1059], ["Si", 0.5, 0.1667, 0.1059], ["Si", 0.6667, 0.5, 0.1059], ["Si", 0.8333, 0.8333, 0.1059], ["Si", 0.6667, 1.0, 0.1059], ["Si", 0.8333, 0.3333, 0.1059], ["Si", 0.0, 0.6667, 0.1059], ["Si", 0.0, 0.1667, 0.1059], ["C", 0.1667, 0.6667, 0.1192], ["C", 0.3333, 0.0, 0.1192], ["C", 0.1667, 0.1667, 0.1192], ["C", 0.3333, 0.5, 0.1192], ["C", 0.5, 0.8333, 0.1192], ["C", 0.5, 0.3333, 0.1192], ["C", 0.6667, 0.6667, 0.1192], ["C", 0.8333, 0.0, 0.1192], ["C", 0.6667, 0.1667, 0.1192], ["C", 0.8333, 0.5, 0.1192], ["C", 0.0, 0.8333, 0.1192], ["C", 0.0, 0.3333, 0.1192], ["Si", 0.1667, 0.6667, 0.1589], ["Si", 0.3333, 0.0, 0.1589], ["Si", 0.1667, 0.1667, 0.1589], ["Si", 0.3333, 0.5, 0.1589], ["Si", 0.5, 0.8333, 0.1589], ["Si", 0.5, 0.3333, 0.1589], ["Si", 0.6667, 0.6667, 0.1589], ["Si", 0.8333, 0.0, 0.1589], ["Si", 0.6667, 0.1667, 0.1589], ["Si", 0.8333, 0.5, 0.1589], ["Si", 0.0, 0.8333, 0.1589], ["Si", 0.0, 0.3333, 0.1589], ["C", 1.0, 0.5, 0.172], ["C", 0.1667, 0.8333, 0.172], ["C", 0.0, 0.0, 0.172], ["C", 0.1667, 0.3333, 0.172], ["C", 0.3333, 0.6667, 0.172], ["C", 0.3333, 0.1667, 0.172], ["C", 0.5, 0.5, 0.172], ["C", 0.6667, 0.8333, 0.172], ["C", 0.5, 1.0, 0.172], ["C", 0.6667, 0.3333, 0.172], ["C", 0.8333, 0.6667, 0.172], ["C", 0.8333, 0.1667, 0.172], ["Si", 1.0, 0.5, 0.2118], ["Si", 0.1667, 0.8333, 0.2118], ["Si", 0.0, 0.0, 0.2118], ["Si", 0.1667, 0.3333, 0.2118], ["Si", 0.3333, 0.6667, 0.2118], ["Si", 0.3333, 0.1667, 0.2118], ["Si", 0.5, 0.5, 0.2118], ["Si", 0.6667, 0.8333, 0.2118], ["Si", 0.5, 1.0, 0.2118], ["Si", 0.6667, 0.3333, 0.2118], ["Si", 0.8333, 0.6667, 0.2118], ["Si", 0.8333, 0.1667, 0.2118], ["C", 0.1667, 0.6667, 0.2251], ["C", 0.3333, 0.0, 0.2251], ["C", 0.1667, 0.1667, 0.2251], ["C", 0.3333, 0.5, 0.2251], ["C", 0.5, 0.8333, 0.2251], ["C", 0.5, 0.3333, 0.2251], ["C", 0.6667, 0.6667, 0.2251], ["C", 0.8333, 0.0, 0.2251], ["C", 0.6667, 0.1667, 0.2251], ["C", 0.8333, 0.5, 0.2251], ["C", 0.0, 0.8333, 0.2251], ["C", 0.0, 0.3333, 0.2251], ["H", 0.1667, 0.6667, 0.2476], ["H", 0.3333, 0.0, 0.2476], ["H", 0.1667, 0.1667, 0.2476], ["H", 0.3333, 0.5, 0.2476], ["H", 0.5, 0.8333, 0.2476], ["H", 0.5, 0.3333, 0.2476], ["H", 0.6667, 0.6667, 0.2476], ["H", 0.8333, 0.0, 0.2476], ["H", 0.6667, 0.1667, 0.2476], ["H", 0.8333, 0.5, 0.2476], ["H", 0.0, 0.8333, 0.2476], ["H", 0.0, 0.3333, 0.2476], ["Y", 0.1354, 0.6691, 0.7006], ["O", 0.4462, 0.9863, 0.7835], ["Y", 0.9459, 0.687, 0.6322], ["N", 0.1488, 0.5529, 0.9044], ["O", 0.4216, 0.2254, 0.8539], ["O", 0.7654, 0.1531, 0.8602], ["Y", 0.2452, 0.8621, 0.8131], ["O", 0.2243, 0.2034, 0.7301], ["N", 0.7621, 0.1199, 0.673], ["O", 0.3159, 0.091, 0.6611], ["Y", 0.4652, 0.6544, 0.6934], ["Y", 0.3733, 0.7871, 0.7545], ["N", 0.8224, 0.6876, 0.7848], ["N", 0.8466, 0.6408, 0.9607], ["Ba", 0.6042, 0.3614, 0.94], ["Y", 0.3341, 0.8949, 0.6368], ["N", 0.1533, 0.8606, 0.6127], ["O", 0.5827, 0.5369, 0.9056], ["N", 0.8306, 0.3281, 0.7911], ["Y", 0.8192, 0.3055, 0.6424], ["N", 0.4512, 0.3228, 0.7845], ["Y", 0.3744, 0.123, 0.758], ["O", 0.4995, 0.5191, 0.9623], ["Y", 0.1366, 0.3336, 0.7023], ["O", 0.1492, 0.3301, 0.9641], ["O", 0.6714, 0.3462, 0.6117], ["Ba", 0.5068, 0.0565, 0.6928], ["O", 0.4151, 0.8984, 0.8485], ["Y", 0.0392, 0.1245, 0.7641], ["N", 0.9207, 0.5777, 0.7256], ["Y", 0.7006, 0.1215, 0.7686], ["N", 0.1613, 0.329, 0.7872], ["O", 0.7191, 0.5061, 0.8364], ["O", 0.0481, 0.1181, 0.6732], ["N", 0.9348, 0.2345, 0.7348], ["O", 0.0417, 0.1009, 0.8471], ["N", 0.2452, 0.8965, 0.7259], ["Y", 0.2737, 0.2423, 0.8183], ["Y", 0.5359, 0.4569, 0.863], ["O", 0.6841, 0.8536, 0.9627], ["Y", 0.7937, 0.9744, 0.6416], ["O", 0.592, 0.6089, 0.7263], ["O", 0.5112, 0.0195, 0.6109], ["O", 0.0752, 0.8245, 0.8485], ["O", 0.1451, 0.3299, 0.6129], ["O", 0.3497, 0.1698, 0.963], ["Y", 0.198, 0.5192, 0.6401], ["N", 0.4692, 0.6775, 0.7816], ["O", 0.6072, 0.2129, 0.7377], ["N", 0.9969, 0.5132, 0.6164], ["O", 0.6552, 0.8231, 0.6114], ["Y", 0.4354, 0.6832, 0.8267], ["Y", 0.3751, 0.4578, 0.7597], ["Y", 0.5464, 0.1158, 0.864], ["Y", 0.8126, 0.3467, 0.7113], ["O", 0.5355, 0.0291, 0.9663], ["O", 0.3319, 0.6918, 0.6113], ["O", 0.1731, 0.0147, 0.7877], ["Ba", 0.7573, 0.0865, 0.9299], ["Y", 0.1828, 0.1568, 0.6342], ["Y", 0.0801, 0.6614, 0.9396], ["Y", 0.2905, 0.5049, 0.9352], ["Y", 0.2128, 0.7406, 0.8753], ["Y", 0.8189, 0.0244, 0.8342], ["Y", 0.3524, 0.9951, 0.9388], ["Y", 0.0625, 0.9613, 0.8838], ["O", 0.6075, 0.9134, 0.7345], ["O", 0.982, 0.9978, 0.6122], ["O", 0.6696, 0.3287, 0.6744], ["O", 0.6822, 0.7899, 0.8395], ["Y", 0.1456, 0.0014, 0.6981], ["N", 0.8291, 0.3297, 0.976], ["N", 0.2665, 0.5634, 0.7257], ["O", 0.0261, 0.4398, 0.6763], ["O", 0.8151, 0.003, 0.7865], ["O", 0.1705, 0.8549, 0.967], ["O", 0.3595, 0.4629, 0.8428], ["Y", 0.7971, 0.6765, 0.698], ["O", 0.5421, 0.1219, 0.9092], ["N", 0.2941, 0.6693, 0.9607], ["O", 0.159, 0.7031, 0.7783], ["Y", 0.6907, 0.7765, 0.7633], ["O", 0.9276, 0.8955, 0.7284], ["Y", 0.7283, 0.7205, 0.9336], ["Y", 0.8093, 0.0157, 0.7075], ["Y", 0.8504, 0.7305, 0.8292], ["O", 0.0267, 0.7817, 0.6752], ["O", 0.2079, 0.6425, 0.8327], ["Y", 0.0447, 0.4454, 0.7702], ["O", 0.705, 0.818, 0.6804], ["O", 0.867, 0.9018, 0.906], ["O", 0.8266, 0.1567, 0.6112], ["O", 0.3367, 0.4481, 0.6687], ["O", 0.3234, 0.7354, 0.6695], ["N", 0.1722, 0.864, 0.9085], ["Ba", 0.0521, 0.3848, 0.8501], ["Y", 0.549, 0.3893, 0.6462], ["N", 0.3932, 0.319, 0.606], ["Y", 0.6964, 0.4372, 0.7905], ["Y", 0.0193, 0.771, 0.7563], ["O", 0.7315, 0.5969, 0.654]]}, "structure_after_r2scan": {"lattice_angstrom": [[9.228, 5.328, 0.0], [-9.228, 5.328, 0.0], [0.0, 0.0, 47.544]], "sites_fractional": [["Si", 0.0027, 0.503, 0.5805], ["Si", 0.1667, 0.8393, 0.5778], ["Si", 0.9909, 0.9949, 0.5772], ["Si", 0.1567, 0.3276, 0.5784], ["Si", 0.332, 0.6704, 0.5772], ["Si", 0.3442, 0.1855, 0.576], ["Si", 0.4759, 0.463, 0.5778], ["Si", 0.6587, 0.8273, 0.5779], ["Si", 0.5015, 0.0031, 0.5771], ["Si", 0.6669, 0.3308, 0.5772], ["Si", 0.8264, 0.6625, 0.5682], ["Si", 0.8296, 0.1617, 0.5772], ["C", 0.165, 0.6689, 0.564], ["C", 0.3346, 0.0065, 0.5643], ["C", 0.1621, 0.1632, 0.5645], ["C", 0.3271, 0.4955, 0.5653], ["C", 0.4981, 0.8334, 0.5634], ["C", 0.5089, 0.3318, 0.5597], ["C", 0.6534, 0.6537, 0.5658], ["C", 0.8277, 0.9944, 0.5634], ["C", 0.6676, 0.1668, 0.5634], ["C", 0.8343, 0.4988, 0.5642], ["C", 0.9948, 0.8316, 0.563], ["C", 0.9956, 0.3327, 0.5645], ["Si", 0.1665, 0.6668, 0.5244], ["Si", 0.3342, 0.0017, 0.5242], ["Si", 0.1653, 0.1657, 0.5242], ["Si", 0.3321, 0.4989, 0.5245], ["Si", 0.4998, 0.8341, 0.524], ["Si", 0.5017, 0.3327, 0.5219], ["Si", 0.6628, 0.6636, 0.5235], ["Si", 0.8321, 0.9996, 0.5239], ["Si", 0.6664, 0.1665, 0.5239], ["Si", 0.8341, 0.4989, 0.5232], ["Si", 0.0001, 0.8337, 0.5228], ["Si", 0.9998, 0.3338, 0.5245], ["C", 0.1667, 0.5, 0.5103], ["C", 0.3333, 0.8333, 0.5103], ["C", 0.1667, 1.0, 0.5103], ["C", 0.3333, 0.3333, 0.5103], ["C", 0.5, 0.6667, 0.5103], ["C", 0.5, 0.1667, 0.5103], ["C", 0.6667, 0.5, 0.5103], ["C", 0.8333, 0.8333, 0.5103], ["C", 0.6667, 1.0, 0.5103], ["C", 0.8333, 0.3333, 0.5103], ["C", 0.0, 0.6667, 0.5103], ["C", 0.0, 0.1667, 0.5103], ["Si", 0.1667, 0.5, 0.4705], ["Si", 0.3333, 0.8333, 0.4705], ["Si", 0.1667, 1.0, 0.4705], ["Si", 0.3333, 0.3333, 0.4705], ["Si", 0.5, 0.6667, 0.4705], ["Si", 0.5, 0.1667, 0.4705], ["Si", 0.6667, 0.5, 0.4705], ["Si", 0.8333, 0.8333, 0.4705], ["Si", 0.6667, 1.0, 0.4705], ["Si", 0.8333, 0.3333, 0.4705], ["Si", 0.0, 0.6667, 0.4705], ["Si", 0.0, 0.1667, 0.4705], ["C", 0.1667, 0.6667, 0.4572], ["C", 0.3333, 0.0, 0.4572], ["C", 0.1667, 0.1667, 0.4572], ["C", 0.3333, 0.5, 0.4572], ["C", 0.5, 0.8333, 0.4572], ["C", 0.5, 0.3333, 0.4572], ["C", 0.6667, 0.6667, 0.4572], ["C", 0.8333, 0.0, 0.4572], ["C", 0.6667, 0.1667, 0.4572], ["C", 0.8333, 0.5, 0.4572], ["C", 0.0, 0.8333, 0.4572], ["C", 0.0, 0.3333, 0.4572], ["Si", 0.1667, 0.6667, 0.4175], ["Si", 0.3333, 0.0, 0.4175], ["Si", 0.1667, 0.1667, 0.4175], ["Si", 0.3333, 0.5, 0.4175], ["Si", 0.5, 0.8333, 0.4175], ["Si", 0.5, 0.3333, 0.4175], ["Si", 0.6667, 0.6667, 0.4175], ["Si", 0.8333, 0.0, 0.4175], ["Si", 0.6667, 0.1667, 0.4175], ["Si", 0.8333, 0.5, 0.4175], ["Si", 0.0, 0.8333, 0.4175], ["Si", 0.0, 0.3333, 0.4175], ["C", 1.0, 0.5, 0.4044], ["C", 0.1667, 0.8333, 0.4044], ["C", 0.0, 0.0, 0.4044], ["C", 0.1667, 0.3333, 0.4044], ["C", 0.3333, 0.6667, 0.4044], ["C", 0.3333, 0.1667, 0.4044], ["C", 0.5, 0.5, 0.4044], ["C", 0.6667, 0.8333, 0.4044], ["C", 0.5, 1.0, 0.4044], ["C", 0.6667, 0.3333, 0.4044], ["C", 0.8333, 0.6667, 0.4044], ["C", 0.8333, 0.1667, 0.4044], ["Si", 1.0, 0.5, 0.3646], ["Si", 0.1667, 0.8333, 0.3646], ["Si", 0.0, 0.0, 0.3646], ["Si", 0.1667, 0.3333, 0.3646], ["Si", 0.3333, 0.6667, 0.3646], ["Si", 0.3333, 0.1667, 0.3646], ["Si", 0.5, 0.5, 0.3646], ["Si", 0.6667, 0.8333, 0.3646], ["Si", 0.5, 1.0, 0.3646], ["Si", 0.6667, 0.3333, 0.3646], ["Si", 0.8333, 0.6667, 0.3646], ["Si", 0.8333, 0.1667, 0.3646], ["C", 0.1667, 0.6667, 0.3513], ["C", 0.3333, 0.0, 0.3513], ["C", 0.1667, 0.1667, 0.3513], ["C", 0.3333, 0.5, 0.3513], ["C", 0.5, 0.8333, 0.3513], ["C", 0.5, 0.3333, 0.3513], ["C", 0.6667, 0.6667, 0.3513], ["C", 0.8333, 0.0, 0.3513], ["C", 0.6667, 0.1667, 0.3513], ["C", 0.8333, 0.5, 0.3513], ["C", 0.0, 0.8333, 0.3513], ["C", 0.0, 0.3333, 0.3513], ["H", 0.1667, 0.6667, 0.3288], ["H", 0.3333, 0.0, 0.3288], ["H", 0.1667, 0.1667, 0.3288], ["H", 0.3333, 0.5, 0.3288], ["H", 0.5, 0.8333, 0.3288], ["H", 0.5, 0.3333, 0.3288], ["H", 0.6667, 0.6667, 0.3288], ["H", 0.8333, 0.0, 0.3288], ["H", 0.6667, 0.1667, 0.3288], ["H", 0.8333, 0.5, 0.3288], ["H", 0.0, 0.8333, 0.3288], ["H", 0.0, 0.3333, 0.3288], ["Si", 0.9806, 0.4804, 0.0019], ["Si", 0.1681, 0.836, 0.0005], ["Si", 0.0016, 0.0022, 0.0059], ["Si", 0.1667, 0.3336, 0.9985], ["Si", 0.3235, 0.6657, 0.9958], ["Si", 0.3403, 0.1658, 0.9972], ["Si", 0.5019, 0.5063, 0.9967], ["Si", 0.6671, 0.8348, 0.9968], ["Si", 0.5063, 0.0014, 0.0], ["Si", 0.6902, 0.3335, 0.003], ["Si", 0.835, 0.6602, 0.9963], ["Si", 0.8355, 0.192, 0.0016], ["C", 0.1578, 0.662, 0.012], ["C", 0.3373, 0.0013, 0.0129], ["C", 0.1725, 0.1682, 0.0117], ["C", 0.3336, 0.5008, 0.0113], ["C", 0.4987, 0.8303, 0.0113], ["C", 0.5089, 0.3365, 0.0094], ["C", 0.6707, 0.6699, 0.0108], ["C", 0.8343, 0.009, 0.0099], ["C", 0.6635, 0.1611, 0.0166], ["C", 0.835, 0.5061, 0.0161], ["C", 0.9978, 0.833, 0.0125], ["C", 0.0088, 0.3344, 0.0156], ["Si", 0.1646, 0.6647, 0.0522], ["Si", 0.3347, 0.0004, 0.0525], ["Si", 0.1686, 0.1672, 0.0529], ["Si", 0.3335, 0.5011, 0.0515], ["Si", 0.4989, 0.8311, 0.0516], ["Si", 0.5025, 0.3341, 0.0516], ["Si", 0.6667, 0.6666, 0.0514], ["Si", 0.8327, 0.0018, 0.0528], ["Si", 0.6657, 0.1654, 0.0546], ["Si", 0.8335, 0.5019, 0.0542], ["Si", 0.9989, 0.8321, 0.053], ["Si", 0.0021, 0.3342, 0.054], ["C", 0.1667, 0.5, 0.0661], ["C", 0.3333, 0.8333, 0.0661], ["C", 0.1667, 1.0, 0.0661], ["C", 0.3333, 0.3333, 0.0661], ["C", 0.5, 0.6667, 0.0661], ["C", 0.5, 0.1667, 0.0661], ["C", 0.6667, 0.5, 0.0661], ["C", 0.8333, 0.8333, 0.0661], ["C", 0.6667, 1.0, 0.0661], ["C", 0.8333, 0.3333, 0.0661], ["C", 0.0, 0.6667, 0.0661], ["C", 0.0, 0.1667, 0.0661], ["Si", 0.1667, 0.5, 0.1059], ["Si", 0.3333, 0.8333, 0.1059], ["Si", 0.1667, 1.0, 0.1059], ["Si", 0.3333, 0.3333, 0.1059], ["Si", 0.5, 0.6667, 0.1059], ["Si", 0.5, 0.1667, 0.1059], ["Si", 0.6667, 0.5, 0.1059], ["Si", 0.8333, 0.8333, 0.1059], ["Si", 0.6667, 1.0, 0.1059], ["Si", 0.8333, 0.3333, 0.1059], ["Si", 0.0, 0.6667, 0.1059], ["Si", 0.0, 0.1667, 0.1059], ["C", 0.1667, 0.6667, 0.1192], ["C", 0.3333, 0.0, 0.1192], ["C", 0.1667, 0.1667, 0.1192], ["C", 0.3333, 0.5, 0.1192], ["C", 0.5, 0.8333, 0.1192], ["C", 0.5, 0.3333, 0.1192], ["C", 0.6667, 0.6667, 0.1192], ["C", 0.8333, 0.0, 0.1192], ["C", 0.6667, 0.1667, 0.1192], ["C", 0.8333, 0.5, 0.1192], ["C", 0.0, 0.8333, 0.1192], ["C", 0.0, 0.3333, 0.1192], ["Si", 0.1667, 0.6667, 0.1589], ["Si", 0.3333, 0.0, 0.1589], ["Si", 0.1667, 0.1667, 0.1589], ["Si", 0.3333, 0.5, 0.1589], ["Si", 0.5, 0.8333, 0.1589], ["Si", 0.5, 0.3333, 0.1589], ["Si", 0.6667, 0.6667, 0.1589], ["Si", 0.8333, 0.0, 0.1589], ["Si", 0.6667, 0.1667, 0.1589], ["Si", 0.8333, 0.5, 0.1589], ["Si", 0.0, 0.8333, 0.1589], ["Si", 0.0, 0.3333, 0.1589], ["C", 1.0, 0.5, 0.172], ["C", 0.1667, 0.8333, 0.172], ["C", 0.0, 0.0, 0.172], ["C", 0.1667, 0.3333, 0.172], ["C", 0.3333, 0.6667, 0.172], ["C", 0.3333, 0.1667, 0.172], ["C", 0.5, 0.5, 0.172], ["C", 0.6667, 0.8333, 0.172], ["C", 0.5, 1.0, 0.172], ["C", 0.6667, 0.3333, 0.172], ["C", 0.8333, 0.6667, 0.172], ["C", 0.8333, 0.1667, 0.172], ["Si", 1.0, 0.5, 0.2118], ["Si", 0.1667, 0.8333, 0.2118], ["Si", 0.0, 0.0, 0.2118], ["Si", 0.1667, 0.3333, 0.2118], ["Si", 0.3333, 0.6667, 0.2118], ["Si", 0.3333, 0.1667, 0.2118], ["Si", 0.5, 0.5, 0.2118], ["Si", 0.6667, 0.8333, 0.2118], ["Si", 0.5, 1.0, 0.2118], ["Si", 0.6667, 0.3333, 0.2118], ["Si", 0.8333, 0.6667, 0.2118], ["Si", 0.8333, 0.1667, 0.2118], ["C", 0.1667, 0.6667, 0.2251], ["C", 0.3333, 0.0, 0.2251], ["C", 0.1667, 0.1667, 0.2251], ["C", 0.3333, 0.5, 0.2251], ["C", 0.5, 0.8333, 0.2251], ["C", 0.5, 0.3333, 0.2251], ["C", 0.6667, 0.6667, 0.2251], ["C", 0.8333, 0.0, 0.2251], ["C", 0.6667, 0.1667, 0.2251], ["C", 0.8333, 0.5, 0.2251], ["C", 0.0, 0.8333, 0.2251], ["C", 0.0, 0.3333, 0.2251], ["H", 0.1667, 0.6667, 0.2476], ["H", 0.3333, 0.0, 0.2476], ["H", 0.1667, 0.1667, 0.2476], ["H", 0.3333, 0.5, 0.2476], ["H", 0.5, 0.8333, 0.2476], ["H", 0.5, 0.3333, 0.2476], ["H", 0.6667, 0.6667, 0.2476], ["H", 0.8333, 0.0, 0.2476], ["H", 0.6667, 0.1667, 0.2476], ["H", 0.8333, 0.5, 0.2476], ["H", 0.0, 0.8333, 0.2476], ["H", 0.0, 0.3333, 0.2476], ["Y", 0.1344, 0.6456, 0.7006], ["O", 0.4429, 0.958, 0.7832], ["Y", 0.9487, 0.6827, 0.6323], ["N", 0.1424, 0.535, 0.9051], ["O", 0.4154, 0.2005, 0.8547], ["O", 0.7616, 0.1249, 0.8622], ["Y", 0.2429, 0.8355, 0.8125], ["O", 0.2205, 0.1775, 0.7298], ["N", 0.7629, 0.1077, 0.6737], ["O", 0.3127, 0.0734, 0.6616], ["Y", 0.466, 0.636, 0.6933], ["Y", 0.3707, 0.7604, 0.7541], ["N", 0.8188, 0.6587, 0.7845], ["N", 0.8454, 0.6334, 0.9611], ["Ba", 0.6047, 0.3504, 0.9403], ["Y", 0.332, 0.8778, 0.6368], ["N", 0.1546, 0.8575, 0.6127], ["O", 0.5879, 0.5211, 0.9053], ["N", 0.8282, 0.2982, 0.7923], ["Y", 0.8201, 0.2972, 0.6428], ["N", 0.4504, 0.2977, 0.7844], ["Y", 0.3729, 0.0966, 0.7582], ["O", 0.4993, 0.5158, 0.9622], ["Y", 0.1361, 0.3118, 0.702], ["O", 0.1459, 0.322, 0.9647], ["O", 0.6718, 0.3392, 0.6116], ["Ba", 0.5035, 0.0386, 0.6928], ["O", 0.4117, 0.8784, 0.849], ["Y", 0.037, 0.0966, 0.7638], ["N", 0.9192, 0.5549, 0.7249], ["Y", 0.6993, 0.0951, 0.7683], ["N", 0.1607, 0.3024, 0.7868], ["O", 0.7139, 0.4816, 0.8368], ["O", 0.0446, 0.0946, 0.6729], ["N", 0.933, 0.2111, 0.7353], ["O", 0.0367, 0.075, 0.8469], ["N", 0.244, 0.8727, 0.7255], ["Y", 0.2734, 0.2197, 0.8177], ["Y", 0.5319, 0.4311, 0.8634], ["O", 0.6868, 0.8492, 0.9625], ["Y", 0.7961, 0.9663, 0.6419], ["O", 0.5924, 0.5861, 0.7253], ["O", 0.506, 0.0115, 0.6111], ["O", 0.0692, 0.7965, 0.8485], ["O", 0.1435, 0.3183, 0.6129], ["O", 0.3477, 0.1634, 0.9628], ["Y", 0.1996, 0.5058, 0.6402], ["N", 0.4671, 0.6509, 0.7811], ["O", 0.6066, 0.1873, 0.738], ["N", 0.9987, 0.5084, 0.6167], ["O", 0.6554, 0.816, 0.6114], ["Y", 0.4355, 0.6581, 0.8262], ["Y", 0.3736, 0.4316, 0.7595], ["Y", 0.5436, 0.0944, 0.8642], ["Y", 0.8106, 0.3232, 0.7113], ["O", 0.5361, 0.0287, 0.9664], ["O", 0.3298, 0.6828, 0.6114], ["O", 0.1727, 0.9894, 0.7877], ["Ba", 0.7594, 0.0749, 0.9275], ["Y", 0.1837, 0.1414, 0.6345], ["Y", 0.0791, 0.6551, 0.9393], ["Y", 0.2854, 0.4943, 0.936], ["Y", 0.2092, 0.7204, 0.8749], ["Y", 0.8155, 0.0043, 0.8336], ["Y", 0.352, 0.9863, 0.9384], ["Y", 0.0596, 0.94, 0.8826], ["O", 0.6049, 0.8865, 0.734], ["O", 0.9805, 0.9873, 0.6119], ["O", 0.6699, 0.3188, 0.675], ["O", 0.6818, 0.7703, 0.8386], ["Y", 0.1424, 0.9785, 0.6983], ["N", 0.8316, 0.3304, 0.9772], ["N", 0.2656, 0.539, 0.7255], ["O", 0.028, 0.4202, 0.676], ["O", 0.8128, 0.9752, 0.786], ["O", 0.1701, 0.8492, 0.9669], ["O", 0.3589, 0.4394, 0.8427], ["Y", 0.7935, 0.6514, 0.6975], ["O", 0.5442, 0.1102, 0.9091], ["N", 0.2896, 0.662, 0.9608], ["O", 0.1561, 0.6754, 0.778], ["Y", 0.6885, 0.7496, 0.7629], ["O", 0.9259, 0.8706, 0.7282], ["Y", 0.725, 0.7088, 0.9337], ["Y", 0.8078, 0.9939, 0.7073], ["Y", 0.8457, 0.7059, 0.8287], ["O", 0.027, 0.7572, 0.6743], ["O", 0.2098, 0.6194, 0.833], ["Y", 0.0418, 0.4162, 0.7706], ["O", 0.707, 0.8005, 0.6798], ["O", 0.8681, 0.887, 0.9061], ["O", 0.8249, 0.1496, 0.6114], ["O", 0.3374, 0.4296, 0.6682], ["O", 0.3241, 0.717, 0.6696], ["N", 0.1754, 0.85, 0.9079], ["Ba", 0.0509, 0.3622, 0.85], ["Y", 0.5462, 0.3762, 0.6462], ["N", 0.3921, 0.3109, 0.6061], ["Y", 0.6948, 0.4098, 0.7911], ["Y", 0.0153, 0.742, 0.7559], ["O", 0.7317, 0.5838, 0.6522]]}, "definitions": "The barrier for holes is the channel's valence edge less the insulator's, and that for electrons is the insulator's conduction edge less the channel's. By our own rule, the glass's valence edge passes over one filled level for every 20 anions, which in oxides usually puts it 0.2 to 0.7 eV under the highest, and with nitrogen can put it further. Its conduction edge passes over up to as many empty levels that are spread over fewer than ten atoms.", "run_times": ["r²SCAN and HSE06 on the channel's crystal (8 atoms): 8 s on 16 vCPUs (Intel Xeon).", "melt, quench and vibrations of the glass with PET-MAD, 6 runs (95 atoms): 1,843 to 1,919 s each on 4 vCPUs (AMD EPYC).", "r²SCAN relaxation of the glass in the DFT code, 6 runs (95 atoms): 314 to 1,326 s each on 16 vCPUs (Intel Xeon).", "levels of the glass in the DFT code, once with HSE06 and twice with dielectric-dependent PBE0, 6 runs (95 atoms): 331 to 660 s each on 16 vCPUs (Intel Xeon).", "melt and quench of the insulator on the channel with PET-MAD, 10 runs (269 atoms): 555 to 1,448 s each on 16 vCPUs (AMD EPYC, Intel Xeon).", "r²SCAN relaxation of the stack in the DFT code, 10 runs (365 atoms): 261 to 957 s each on 16 vCPUs (Intel Xeon)."]}